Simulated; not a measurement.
{"formula": "LiGaCr4O8", "space_group": "F-43m", "property": "magnetic ordering temperature, exchange couplings and magnons", "method": {"name": "r²SCAN linear response, with a classical Monte Carlo", "program": "The DFT code and UppASD 6.0.2"}, "notes": ["These values belong to the calculated collinear order, which may well not be the real one, and another order would have others.", "The spins are turned slightly, with all the electrons free to relax, and the energy is mapped on E = −Σ J e·e over pairs of unit vectors, so a positive J favours parallel spins.", "The response leaves out the U with which the crystal was relaxed.", "The model leaves out anisotropy, which can hold a collinear order against a small gain.", "The Curie–Weiss temperature is much rougher than an ordering temperature, and can have the wrong sign where couplings compete.", "A coupling's neighbours are the number of such pairs that an atom of its first site has, on average.", "With the same couplings, quantum spins S would have mean-field and Curie–Weiss temperatures (S + 1)/S times as large as these classical ones.", "The remaining notes are on the crystal's structure and ground state.", "In our tests on oxides, the gap in r²SCAN with a U missed measured ones by 0.5 eV on average, and was about as often too wide as too narrow.", "r²SCAN+U can choose the wrong magnetic order, or give one to a crystal that really has none."], "caution": "Some of these results are doubtful; see the notes after them.", "values": {"neel_temperature_K": null, "mean_field_temperature_K": null, "curie_weiss_temperature_K": -283, "model_keeps_the_order": false, "magnon_bandwidth_meV": null, "mean_spins_with_what_they_induce_μB": {"Cr": 2.92}, "chief_couplings": [{"pair": "Cr–Cr", "distance_Å": 2.85, "neighbours": 2, "spins": "opposed", "J_meV": -12.3}, {"pair": "Cr–Cr", "distance_Å": 2.85, "neighbours": 1, "spins": "parallel", "J_meV": -7.2}, {"pair": "Cr–Cr", "distance_Å": 2.99, "neighbours": 3, "spins": "67% opposed", "J_meV": -13.7}, {"pair": "Cr–Cr", "distance_Å": 5.06, "neighbours": 12, "spins": "33% opposed", "J_meV": {"from": 0.11, "to": 0.16}}, {"pair": "Cr–Cr", "distance_Å": 5.84, "neighbours": 12, "spins": "67% opposed", "J_meV": {"from": -0.24, "to": -0.17}}]}, "structure": {"cell": {"a": 8.258}, "sites": [["Li", "4a", 0, 0, 0], ["Ga", "4c", 0.25, 0.25, 0.25], ["Cr", "16e", 0.6281, 0.6281, 0.6281], ["O", "16e", 0.3811, 0.3811, 0.3811], ["O", "16e", 0.8636, 0.8636, 0.8636]], "relaxed_in": "r²SCAN+U (U = 1 eV on Cr)", "starting_structure": "a calculated one, made by putting other elements into a structure from the Materials Project or the Crystallography Open Database and relaxing it with the learned potential PET-OMat"}, "ground_state": {"method": "r²SCAN+U", "program": "dft", "energy_above_hull_meV_per_atom": 0, "magnetic_order": "antiferromagnetic"}, "notes_on_the_results": {"notes": ["In this calculation it is an insulator.", "All of one atom's couplings add up to: Cr +34.5 meV. In such a sum each counts as positive where it favours this order. The model fades them out between 7 and 14 Å, and each sum is of the faded ones, though the chief couplings are given whole. Pairs that the crystal's symmetry relates have different couplings in this order, which no Heisenberg model on a rigid lattice would give. One cause may be that the order strains the cell, so that the pairs' lengths differ from those listed by up to 0.02 Å. The couplings are therefore averaged for all but the magnons, and then add up to: Cr +25.4 meV. In the model, parallel spins lie 49 meV per spin above this order, with the structure held.", "Cooled in UppASD, the model ends in another collinear order, 0.14 meV per spin below this order. That gain is 1.1% of the cooled state's energy. In that state the Cr–Cr pairs at 2.85 Å that are opposed in this order have a mean cosine of −0.50, and the Cr–Cr pairs at 2.85 Å that are parallel in this order have a mean cosine of 0.00.", "In a classical Monte Carlo (UppASD) the cooled state orders at 7.7 K, against 99 K in mean field. Since that state isn't the collinear order that was calculated, neither of its temperatures is given as a value. Couplings from small turns may not hold so far from the calculated order, so they suggest only that turning some spins would lower it. Many other orders have almost the same energy, and the order in which the simulated sample began may only be frozen in, so the Monte Carlo's figure is an upper bound.", "The response is on a k-mesh of 64 points, with a smearing of 0.05 eV.", "For Cr, Mn, Fe and Ni, r²SCAN's couplings are usually too strong (judging by Alaei et al., arXiv:2504.15764). Classical spins order too low, which partly hides that in the temperature.", "The remaining notes are on the crystal's structure and ground state.", "In its magnetic order, a distortion strains the crystal by up to 0.3% and shifts atoms by up to 0.02 Å, which is averaged out in the structure that is given."]}, "run_times": {"this_property": ["r²SCAN single point (28 atoms, 72 k-points, spin-polarised, light settings): 13 s on 16 vCPUs (Intel Xeon).", "r²SCAN single point with exchange couplings (28 atoms, 64 k-points, spin-polarised): 2.9 min on 16 vCPUs (Intel Xeon).", "UppASD, classical Heisenberg Monte Carlo temperature scan with the model's ground state and spin waves (8 spins and 1,272 couplings per cell, supercells of some thousands of spins): 3.9 min on 2 vCPUs (AMD EPYC).", "Together these used 57 vCPU-minutes."]}}